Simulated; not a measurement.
{"formula": "CuC2S2O6F6", "space_group": "P-1", "property": "lattice thermal conductivity", "of": {"temperature_K": 300}, "method": {"name": "the phonons' Boltzmann equation with three-phonon, four-phonon and isotope scattering but none by spins, and wave-like tunnelling between branches, on forces from r²SCAN+rVV10", "program": "The DFT code, phono3py 4.13 and FourPhonon 1.3, with our own scripts for the force constants", "known_error": "In our tests near 300 K, some in PBEsol, crystals that were too anharmonic for this method or had imaginary modes came out at 0.3 to 4 times the measured value."}, "notes": ["The forces are those of the antiferromagnetic state that was calculated, at 0 K. Heat that the spins carry is left out, and so is their scattering of phonons. That scattering would lower the lattice's part, above all where the spins are disordered. In our test at 300 K, MnF₂, MnO and MnTe, and NiO and Fe₂O₃ with a U, came out at 0.7 to 1.4 times their measured conductivities, but Cr₂O₃ at 3.4 times.", "An element's sites are numbered in the order in which the structure lists them.", "Wavevectors q are in the reciprocal axes of the conventional cell.", "The remaining notes are on the crystal's structure and ground state.", "r²SCAN binds monovalent Cu in oxides too weakly against divalent Cu and the metal, by about 0.1 eV for each Cu atom in our test against measurement. So it makes Cu₂O unstable against CuO and Cu, though the real one is stable.", "Without a U, the gap in r²SCAN+rVV10 of a compound with moments on an open d shell can be several times too narrow.", "r²SCAN+rVV10 can choose the wrong magnetic order, or give one to a crystal that really has none."], "caution": "Some of these results are doubtful; see the notes after them.", "values": {"conductivity_W_per_m_K": null}, "structure": {"cell": {"a": 4.723, "b": 4.868, "c": 10.525, "alpha": 87.84, "beta": 77.39, "gamma": 61.93}, "sites": [["Cu", "1a", 0, 0, 0], ["C", "2i", 0.4438, 0.7936, 0.336], ["S", "2i", 0.4492, 0.2722, 0.8437], ["O", "2i", 0.1393, 0.2574, 0.8815], ["O", "2i", 0.2747, 0.994, 0.1171], ["O", "2i", 0.4189, 0.5745, 0.869], ["F", "2i", 0.1607, 0.7896, 0.3825], ["F", "2i", 0.3194, 0.4334, 0.6162], ["F", "2i", 0.4133, 0.0675, 0.3706]], "relaxed_in": "r²SCAN+rVV10", "starting_structure": "a measured one from the Crystallography Open Database"}, "ground_state": {"method": "r²SCAN+rVV10", "program": "dft", "energy_above_hull_meV_per_atom": 128, "magnetic_order": "antiferromagnetic"}, "notes_on_the_results": {"notes": ["The conductivity isn't settled, since the calculation gives its phonons a mean width of 22.0% of their frequencies, counting none as over 100%, which is too wide for the method, whose limit is 8%. That width may be the method's error, since the crystal has stiff bonds, with phonons up to 1328 cm⁻¹, and where such bonds swing, as in a molecular ion, this method can overstate four-phonon scattering. Without four-phonon scattering, whose calculated rates are unsure once they are so high, the mean width would be 2.9%. The fitted force constants give no imaginary phonon.", "Much of the heat would pass by tunnelling between modes, which this method overestimates in a crystal of weakly bound layers, chains or molecules. The solution itself came to 0.94 W/(m K), as a mean over directions. That and the figures below may be far off, and count as no values. In our tests, crystals that were too anharmonic mostly came out at 0.4 to 0.9 times their measured conductivities, but CuI at 4 times. The force constants were fitted to the forces in 70 randomly displaced supercells, with Born charges found by perturbation theory with PBEsol+U, on the crystal as relaxed in that, with a U of 7 eV on Cu.", "By direction, the solution came to 1.26 W/(m K) along a, 1.11 along b and 0.55 along c, and its principal values are 0.50, 1.05 and 1.26. The lowest lies 5° from the normal to a and b. The lowest isn't settled, since much of it is tunnelling between modes, which this method overestimates across weakly bound layers or chains.", "The heat capacity is 2.16 MJ/(m³ K). In displacements as large as classical thermal motion's, the cubic forces are 13% of the harmonic ones. The strongest bonds set that figure, which says little of a loosely held atom. Over all the modes, most of which carry little heat, the phonons' widths are on average 22.0% of their frequencies, and would be 2.9% without four-phonon scattering. Four-phonon collisions make 43% of the scattering of those that carry the heat.", "Half of the heat is carried by phonons below 102 cm⁻¹, and nine tenths below 604, in a spectrum that reaches 1328 and whose widest gap runs from 766 to 996. Half is carried by free paths of over 1.1 nm, in modes that hold 2.8% of the heat capacity. Half is carried by phonons that are faster than 1.7 km/s, and half by those that live longer than 0.75 ps. These medians follow whichever modes still carry the heat, so more scattering can raise them.", "By frequency, in steps of 200 cm⁻¹ from zero, the shares of the heat are 79, 10, 1, 5, 0 and 3%, with 2% above 1200. By branch, counted from the lowest at each wavevector, the first 6 carry 13, 13, 13, 1, 1 and 0%, and the other 45 together 59%.", "These are the 8 modes with the largest shares of the heat on this mesh of 405 wavevectors, each with its number of equivalent wavevectors, its frequency, speed and lifetime, and their joint share: branch 3 at q = (0, 1/9, 0), ×2, 27 cm⁻¹, 2.6 km/s, 3.9 ps, 2.2%; branch 3 at q = (1/9, 0, 0), ×2, 35 cm⁻¹, 3.2 km/s, 2.5 ps, 2.0%; branch 3 at q = (0, 0, 1/5), ×2, 26 cm⁻¹, 3.6 km/s, 2.3 ps, 1.7%; branch 2 at q = (0, 1/9, −1/5), ×2, 22 cm⁻¹, 1.9 km/s, 5.9 ps, 1.4%; branch 1 at q = (1/9, 0, 0), ×2, 13 cm⁻¹, 2.2 km/s, 3.6 ps, 1.4%; branch 1 at q = (0, 1/9, 0), ×2, 15 cm⁻¹, 1.9 km/s, 4.4 ps, 1.3%; branch 2 at q = (1/9, 0, 0), ×2, 20 cm⁻¹, 2.2 km/s, 3.3 ps, 1.2%; branch 3 at q = (0, 1/9, 1/5), ×2, 36 cm⁻¹, 2.8 km/s, 2.3 ps, 1.1%. The modes nearest Γ also stand for the longer waves that the mesh misses, so their shares, and those of the lowest frequencies, depend on the mesh. The four-phonon rates are sampled at random, so the lifetime and share of a mode that is scattered mostly that way can be far off.", "It would be 59% higher without four-phonon scattering, the same with one isotope of each element, and the same by relaxation times, which treat every collision as resisting the flow. Tunnelling between modes gives 75% of it, or 0.70 W/(m K), which is left out of the shares of the heat above. Our own correction for the longest sound waves, which phono3py's mesh samples poorly, gives 3% of the conductivity. In grains of 100 nm, whose walls scatter every phonon, it is 0.93 W/(m K), or 99% as much. Of the heat in those grains, tunnelling aside, half is carried below 105 cm⁻¹ and nine tenths below 606, and the lowest three branches carry 37%. Tunnelling isn't calculated again for the mean values without four-phonon scattering, with one isotope of each element and in grains, but is held at 0.70 W/(m K).", "By the fitted force constants, the lowest optical mode at Γ is 51 cm⁻¹, with 78% of its kinetic energy on F (32% on F3 and 24% on F1) and 10% on C; and the lowest mode of the waves that double the cell, at q = (0, 0, 1/2), is 15 cm⁻¹, with 31% of its kinetic energy on O (11% on O3 and 10% on O2), 25% on F (10% on F3), 19% on S and 19% on Cu. Under 40 cm⁻¹ the fit can be off by tens of cm⁻¹, and can hide a weak instability.", "At 300 K its phonons are strongly damped. Heat then also shifts their frequencies, which is left out, and can change the value by a third or more. The widths and the four-phonon share may be too high, and the conductivity too low, since the crystal has stiff bonds, with phonons up to 1328 cm⁻¹, and where such bonds swing, as in a molecular ion, this method can overstate four-phonon scattering.", "In its harmonic spectrum, by frozen waves, a mode at Γ or on the zone's boundary is too soft, beside the calculation's noise, to be sure of its frequency or that it's real.", "The remaining notes are on the crystal's structure and ground state.", "Its volume ends 6% smaller than in the measured structure from which it began. The calculation leaves out thermal and zero-point expansion."]}, "run_times": {"this_property": ["Drawing of randomly displaced supercells: 4 s on 4 vCPUs (Intel Xeon).", "r²SCAN+rVV10 single point, 74 runs (spin-polarised): from 32 s (136 atoms, 4 k-points) to 2.5 min (170 atoms, 9 k-points) on 16 vCPUs (AMD EPYC), summing to 81 min.", "PBEsol+U single point, 2 runs (34 atoms, 30 k-points, spin-polarised): 14 s each on 16 vCPUs (AMD EPYC).", "PBEsol+U search for the lowest filling of the orbitals (34 atoms, 6 k-points, spin-polarised, light settings): 14 s on 4 vCPUs (AMD EPYC).", "PBEsol+U relaxation, 3 runs (34 atoms, spin-polarised): from 15 s (20 k-points, 2 steps) to 58 s (30 k-points, 14 steps) on 16 vCPUs (AMD EPYC), summing to 1.7 min.", "PBEsol+U single point with band energies, 2 runs (34 atoms, 96 k-points, spin-polarised): 58 s (bands at 111 k-points) and 60 s (bands at 90 k-points) on 16 vCPUs (AMD EPYC).", "PBEsol+U DFPT permittivity and Born charges with their ground state (34 atoms, 36 k-points, 144-point k-mesh for the field's response in a reduced basis, spin-polarised): 8.2 min on 32 vCPUs (AMD EPYC).", "phono3py and FourPhonon, phonon Boltzmann transport with three-phonon scattering and randomly sampled four-phonon processes, after a fit of force constants to given forces (17 atoms, 405 three-phonon q-points): 11 min on 16 vCPUs (AMD EPYC).", "Together these used 30 vCPU-hours."]}}